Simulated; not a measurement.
{"formula": "Sc2MnGeC", "space_group": "P4/mmm", "property": "electric field gradients and quadrupole couplings", "method": {"name": "r²SCAN", "program": "dft", "known_error": "In our tests on 74 crystals, none a known magnet or with a U, 83 quadrupole couplings lay typically 10% from the measured ones, but small ones can be far off, and in four salts with nearly degenerate d orbitals Fe's Mössbauer splittings were mostly 1.6 to 3 times too large."}, "notes": ["The gradients are for atoms at rest. Vzz is the tensor's principal value of largest size. A coupling is the size of eQVzz/h, for the isotope's tabulated quadrupole moment Q (Stone, IAEA, INDC(NDS)-0833, 2021).", "The remaining notes are on the crystal's structure and ground state.", "r²SCAN can give a metal moments that are too large, or that the real one lacks, and can choose the wrong order."], "caution": "Some of these results are doubtful; see the notes after them.", "values": {"sites": {"Sc": {"Vzz_1e21_V_per_m2": -10.3, "asymmetry": 0.1, "Vzz_axis": "at right angles to c (towards a neighbouring C)", "isotope": "45Sc", "quadrupole_coupling_size_MHz": 54.8, "highest_NQR_line_MHz": 11.7}, "Mn": {"Vzz_1e21_V_per_m2": -16.0, "asymmetry": 0.06, "isotope": "55Mn", "quadrupole_coupling_size_MHz": 128, "highest_NQR_line_MHz": 38.3}, "Ge": {"Vzz_1e21_V_per_m2": -6.27, "asymmetry": 0.19, "isotope": "73Ge", "quadrupole_coupling_size_MHz": 29.7, "highest_NQR_line_MHz": 4.93}, "C": {"Vzz_1e21_V_per_m2": 0.06, "asymmetry": 0.54}}}, "structure": {"cell": {"a": 4.488, "c": 3.974}, "sites": [["Sc", "2e", 0, 0.5, 0.5], ["Mn", "1a", 0, 0, 0], ["Ge", "1c", 0.5, 0.5, 0], ["C", "1b", 0, 0, 0.5]], "relaxed_in": "r²SCAN", "starting_structure": "a calculated one from the Alexandria database"}, "ground_state": {"method": "r²SCAN", "program": "dft", "energy_above_hull_meV_per_atom": 0, "magnetic_order": "antiferromagnetic"}, "notes_on_the_results": {"notes": ["Among the atoms of Sc, Vzz lies along 2 different directions.", "At Mn, Ge and C, a coarser mesh of k-points may change the gradient by up to a quarter, or by 0.04 × 10²¹ V/m² where it is small.", "The gradients are those of the magnetic state, whose order, uneven filling of the orbitals or slight distortion can give a site a gradient or an asymmetry that the structure's symmetry forbids. Where it makes a site's atoms differ, the largest is given. Vzz runs from −10.3 to −9.9 at Sc. An NQR line leaves out the hyperfine field of that order, which would split it.", "The remaining notes are on the crystal's structure and ground state.", "In its magnetic order, a distortion strains the crystal by up to 0.3%, which is averaged out in the structure that is given."]}, "run_times": {"this_property": ["r²SCAN single point with electric field gradients, 2 runs (10 atoms, spin-polarised): 36 s (1,134 k-points) and 85 s (2,548 k-points) on 16 vCPUs (AMD EPYC)."]}}